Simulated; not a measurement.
{"series": "Ta (in place of Cu) paired with another guest in Cu", "what_changes": "the other guest", "about": "These values are gathered from the members' own records, and the series may have further members that aren't given here. A pair of members is compared in the methods that have both. The methods disagree on it if two put it in opposite orders, each by more than any stated margin, and it's otherwise too close to tell if one is within that margin. Signs are counted likewise. A percentage is null where the mean size is within the margin. Agreement between methods doesn't show that they're right.", "quantities": [{"quantity": "the greatest binding energy among the forms calculated, positive where the two attract, in eV", "methods_and_checks": ["Plane-wave PAW DFT in VASP 6.6.1, at 0 K and with no zero-point energy, in one periodic supercell of the ideal crystal. The learned potential PET-MAD proposed starts, and r²SCAN relaxed them. PBEsol and RPBE are single points on those structures, scaled to each one's own volume, and might themselves prefer others. All three share r²SCAN's corrections for a denser k-mesh and for elastic images. Against five measured pairs of substitutional metals in Cu and Ag, r²SCAN's mean error is 0.03 eV (29%), and it missed our mark on their differences, so close members may be out of order. It binds six measured pairs with interstitial guests in Nb and Ta 8 to 80% too weakly, which met our mark for two interstitials, and missed it for an interstitial with a substitutional guest. Compounds haven't been checked. In three tests in Al and Cu, a larger cell moved r²SCAN's values by 0.001 to 0.08 eV (2 to 60%)."], "members": [{"member": "B (between the sites)", "note": "r²SCAN's are 2.44 Å apart. Its own record lists doubts.", "r²SCAN": 0.445, "PBEsol": 0.411, "RPBE": 0.4}, {"member": "C (between the sites)", "note": "r²SCAN's are 1.98 Å apart.", "r²SCAN": 0.912, "PBEsol": 0.833, "RPBE": 0.978}, {"member": "Cl (in place of Cu)", "note": "r²SCAN's are 4.96 Å apart. Its own record lists doubts.", "r²SCAN": 0.105, "PBEsol": 0.11, "RPBE": 0.129}, {"member": "F (in place of Cu)", "note": "r²SCAN's are 2.01 Å apart. Its own record lists doubts.", "r²SCAN": 0.582, "PBEsol": 0.58, "RPBE": 0.579}, {"member": "H (between the sites)", "note": "r²SCAN's are 1.98 Å apart.", "r²SCAN": 0.053, "PBEsol": 0.03, "RPBE": 0.099}, {"member": "N (between the sites)", "note": "r²SCAN's are 1.90 Å apart. Its own record lists doubts.", "r²SCAN": 1.361, "PBEsol": 1.289, "RPBE": 1.395}, {"member": "O (between the sites)", "note": "r²SCAN's are 1.91 Å apart.", "r²SCAN": 1.006, "PBEsol": 0.993, "RPBE": 1.043}, {"member": "P (in place of Cu)", "note": "r²SCAN's are 2.52 Å apart.", "r²SCAN": 0.324, "PBEsol": 0.296, "RPBE": 0.356}, {"member": "S (in place of Cu)", "note": "r²SCAN's are 2.46 Å apart. Its own record lists doubts.", "r²SCAN": 0.286, "PBEsol": 0.285, "RPBE": 0.289}, {"member": "Ta (in place of Cu)", "note": "r²SCAN's are 2.68 Å apart. Its own record lists doubts.", "r²SCAN": 0.222, "PBEsol": 0.176, "RPBE": 0.301}], "agreement": {"margin": 0.02, "all methods": {"on_each_member's_sign": {"agree": 10, "disagree": 0}, "on_each_pair's_order": {"agree": 43, "disagree": 0, "too_close_to_tell": 2}}, "PBEsol against r²SCAN": {"on_each_member's_sign": {"agree": 10, "disagree": 0}, "on_each_pair's_order": {"agree": 44, "disagree": 0, "too_close_to_tell": 1}, "mean_difference": -0.0293, "mean_absolute_difference_as_percent_of_the_mean_size": 5.7, "mean_absolute_difference_in_changes_between_members_as_percent_of_their_mean_size": 6.8}, "RPBE against r²SCAN": {"on_each_member's_sign": {"agree": 10, "disagree": 0}, "on_each_pair's_order": {"agree": 44, "disagree": 0, "too_close_to_tell": 1}, "mean_difference": 0.0273, "mean_absolute_difference_as_percent_of_the_mean_size": 7.0, "mean_absolute_difference_in_changes_between_members_as_percent_of_their_mean_size": 8.2}}}, {"quantity": "the binding energy of the closest form calculated (r²SCAN's lowest of any within 0.15 Å of the least distance), positive where the two attract, in eV", "methods_and_checks": ["Plane-wave PAW DFT in VASP 6.6.1, at 0 K and with no zero-point energy, in one periodic supercell of the ideal crystal. The learned potential PET-MAD proposed starts, and r²SCAN relaxed them. PBEsol and RPBE are single points on those structures, scaled to each one's own volume, and might themselves prefer others. All three share r²SCAN's corrections for a denser k-mesh and for elastic images. Against five measured pairs of substitutional metals in Cu and Ag, r²SCAN's mean error is 0.03 eV (29%), and it missed our mark on their differences, so close members may be out of order. It binds six measured pairs with interstitial guests in Nb and Ta 8 to 80% too weakly, which met our mark for two interstitials, and missed it for an interstitial with a substitutional guest. Compounds haven't been checked. In three tests in Al and Cu, a larger cell moved r²SCAN's values by 0.001 to 0.08 eV (2 to 60%)."], "members": [{"member": "B (between the sites)", "note": "r²SCAN's are 2.16 Å apart. Its own record lists doubts.", "r²SCAN": 0.219, "PBEsol": 0.169, "RPBE": 0.313}, {"member": "C (between the sites)", "note": "r²SCAN's are 1.98 Å apart.", "r²SCAN": 0.912, "PBEsol": 0.833, "RPBE": 0.978}, {"member": "Cl (in place of Cu)", "note": "r²SCAN's are 2.48 Å apart. Its own record lists doubts.", "r²SCAN": 0.035, "PBEsol": 0.064, "RPBE": 0.039}, {"member": "F (in place of Cu)", "note": "r²SCAN's are 2.01 Å apart. Its own record lists doubts.", "r²SCAN": 0.582, "PBEsol": 0.58, "RPBE": 0.579}, {"member": "H (between the sites)", "note": "r²SCAN's are 1.98 Å apart.", "r²SCAN": 0.053, "PBEsol": 0.03, "RPBE": 0.099}, {"member": "N (between the sites)", "note": "r²SCAN's are 1.90 Å apart. Its own record lists doubts.", "r²SCAN": 1.361, "PBEsol": 1.289, "RPBE": 1.395}, {"member": "O (between the sites)", "note": "r²SCAN's are 1.91 Å apart.", "r²SCAN": 1.006, "PBEsol": 0.993, "RPBE": 1.043}, {"member": "P (in place of Cu)", "note": "r²SCAN's are 2.52 Å apart.", "r²SCAN": 0.324, "PBEsol": 0.296, "RPBE": 0.356}, {"member": "S (in place of Cu)", "note": "r²SCAN's are 2.46 Å apart. Its own record lists doubts.", "r²SCAN": 0.286, "PBEsol": 0.285, "RPBE": 0.289}, {"member": "Ta (in place of Cu)", "note": "r²SCAN's are 2.68 Å apart. Its own record lists doubts.", "r²SCAN": 0.222, "PBEsol": 0.173, "RPBE": 0.301}], "agreement": {"margin": 0.02, "all methods": {"on_each_member's_sign": {"agree": 10, "disagree": 0}, "on_each_pair's_order": {"agree": 40, "disagree": 2, "too_close_to_tell": 3}}, "PBEsol against r²SCAN": {"on_each_member's_sign": {"agree": 10, "disagree": 0}, "on_each_pair's_order": {"agree": 42, "disagree": 0, "too_close_to_tell": 3}, "mean_difference": -0.0288, "mean_absolute_difference_as_percent_of_the_mean_size": 6.9, "mean_absolute_difference_in_changes_between_members_as_percent_of_their_mean_size": 7.9}, "RPBE against r²SCAN": {"on_each_member's_sign": {"agree": 10, "disagree": 0}, "on_each_pair's_order": {"agree": 41, "disagree": 1, "too_close_to_tell": 3}, "mean_difference": 0.0392, "mean_absolute_difference_as_percent_of_the_mean_size": 8.0, "mean_absolute_difference_in_changes_between_members_as_percent_of_their_mean_size": 7.6}}}]}